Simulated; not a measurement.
{"formula": "Ag2SbPS4", "space_group": "Cm", "property": "orbital make-up of the electronic states", "method": {"name": "r²SCAN, with Löwdin's projections of the states", "program": "our DFT code", "known_error": "In our tests on 61 crystals, our DFT code and VASP agreed within 0.05 eV on a centre and 1 point on a share nine times in ten, but another choice of orbitals often changes a share by 10 to 60% of itself, and typically moves a centre by 0.1 eV, or by 0.3 for an early metal's d and 0.7 for a metal's p."}, "notes": ["Our DFT code projects the states on free atoms' orbitals, made orthogonal by Löwdin's method, and our own script averages over energy, so counts and shares are approximate.", "A shell's centre is the mean energy of the middle 80% of its filled states, over all its element's atoms, and its marks are the means around their 10% and 90% points. Its count includes its share of the bonds, so a formally empty shell has one too.", "The shares of the highest filled and the lowest empty state are means over any states that are degenerate with them. Those within 0.3 eV can differ, since a flatter band nearby can outweigh that state.", "The rest of the states lies in shells that aren't named, such as most elements' outer s, or in no orbital, as between the atoms. Most metals' empty p shells aren't projected on, so their neighbours' counts and shares take in part of that weight.", "These states are calculated without spin–orbit coupling, which would split Sb 5p.", "The remaining notes are on the crystal's structure and ground state.", "r²SCAN puts Cu's and Ag's filled d levels too high, so such a compound's gap is typically 0.6 to 1.1 eV too narrow, and can close."], "caution": "The crystal's structure or ground state is in some doubt; see the notes after the results.", "structure": {"cell": {"a": 11.974, "b": 7.277, "c": 9.478, "beta": 115.66}, "sites": [["Ag", "2a", 0, 0, 0], ["Ag", "2a", 0.5009, 0, 0.2618], ["Ag", "4b", 0.2141, 0.2974, 0.0863], ["Sb", "4b", 0.342, 0.2543, 0.6052], ["P", "2a", 0.0246, 0, 0.4116], ["P", "2a", 0.4226, 0, 0.9829], ["S", "2a", 0.1238, 0, 0.2771], ["S", "2a", 0.5519, 0, 0.8869], ["S", "2a", 0.6827, 0, 0.5262], ["S", "2a", 0.9996, 0, 0.7329], ["S", "4b", 0.3139, 0.2325, 0.8827], ["S", "4b", 0.3964, 0.2749, 0.3448]], "relaxed_in": "r²SCAN", "starting_structure": "a calculated one from the Alexandria database"}, "values": {"filled_shells": {"Ag 4d": {"electrons_per_atom": 9.8, "centre_eV": -3.48, "lower_mark_eV": -4.7, "upper_mark_eV": -1.9}, "Sb 5s": {"electrons_per_atom": 1.9, "centre_eV": -8.63, "lower_mark_eV": -13.3, "upper_mark_eV": -2.2}, "Sb 5p": {"electrons_per_atom": 2.4, "centre_eV": null, "lower_mark_eV": null, "upper_mark_eV": -1.5}, "P 3p": {"electrons_per_atom": 3.0, "centre_eV": null, "lower_mark_eV": null, "upper_mark_eV": -1.1}, "S 3p": {"electrons_per_atom": 4.6, "centre_eV": -3.19, "lower_mark_eV": -6.6, "upper_mark_eV": -0.7}}, "shares_within_0.3_eV_of_the_valence_band_top_percent": {"S 3p": 57, "Ag 4d": 14, "P 3p": 11, "Sb 5p": 3, "Sb 5s": 2, "the rest": 13}, "shares_within_0.3_eV_of_the_conduction_band_bottom_percent": {"Sb 5p": 49, "S 3p": 21, "P 3p": 4, "Ag 4d": 2, "Sb 5s": 1, "the rest": 23}, "shares_of_the_highest_filled_state_percent": {"S 3p": 57, "Ag 4d": 17, "P 3p": 10, "Sb 5p": 3, "Sb 5s": 2, "the rest": 12}, "shares_of_the_lowest_empty_state_percent": {"Sb 5p": 51, "S 3p": 17, "P 3p": 3, "Ag 4d": 1, "the rest": 27}}, "ground_state": {"method": "r²SCAN", "program": "our DFT code", "energy_above_hull_meV_per_atom": 71, "magnetic_order": "none"}, "notes_on_the_results": {"notes": ["Part of Sb 5p lies far down, among the s bands, which pull its lower mark down to −11.8 eV, and can pull its centre too, which comes out at −4.49 eV, so neither is given as a value.", "Part of P 3p lies far down, among the s bands, which pull its lower mark down to −13.3 eV, and can pull its centre too, which comes out at −5.55 eV, so neither is given as a value.", "Energies are from the valence-band top, and states are counted down to −12 eV, or −17 for Sb 5s, Sb 5p, P 3p and S 3p. A shell may have gaps between its marks, so its centre is a mean and needn't be a level. Weight in a distant band can pull a mark far out, and the centre too.", "The remaining notes are on the crystal's structure and ground state.", "Started from a learned potential's guess instead, DFT relaxes the crystal into another form, with space group Cm and 23.04 Å³ per atom, which is 4 meV per atom lower."]}, "run_times": {"this_property": ["Our DFT code, r²SCAN single point with density of states (16 atoms, 5×5×5 k-mesh, 10×10×10 k-mesh for the density of states): 2.0 min on 16 vCPUs (AMD EPYC)."]}}